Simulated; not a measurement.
{"series": "A molecule breaks one of a surface atom's bonds (the etchant: Cl₂; the proton's relay: none; the atom's end groups: Cl₂; the atom's bonds to the solid: 2; the earlier steps: 1 × Cl₂; the kind of bond: one to the solid)", "what_changes": "the surface and its site, and where an atom has unlike bonds the one that breaks", "about": "These values are gathered from the members' own records, and the series may have further members that aren't given here. A pair of members is compared in the methods that have both. The methods disagree on it if two put it in opposite orders, each by more than any stated margin, and it's otherwise too close to tell if one is within that margin. Signs are counted likewise. A percentage is null where the mean size is within the margin. Agreement between methods doesn't show that they're right.", "quantities": [{"quantity": "the barrier from the lowest earlier minimum on the surface to the saddle, in eV", "methods_and_checks": [{"for": ["Si₀.₅Ge₀.₅(100)-(2×1), with one Cl on each dimer atom; site 4; (*Ge)₂SiCl₂; bond to *Ge (a back bond)", "Si₀.₅Ge₀.₅(100)-(2×1), with one Cl on each dimer atom; site 5; (*Ge)(*Si)GeCl₂; bond to *Ge (a back bond)", "Si₀.₅Ge₀.₅(100)-(2×1), with one Cl on each dimer atom; site 6; (*Si)₂SiCl₂; bond to *Si (a back bond)"], "about": "Plane-wave PAW DFT on slabs in VASP 6.6.1, with no zero-point terms. A learned potential proposed the structures, r²SCAN+rVV10 converged them, and any other method is a single point on those. Where 17 saddles from the same search were set against experiments, mostly for small molecules on silicon and metals, r²SCAN+rVV10's energy from the gas was off by 0.38 eV on average (70% of their mean size), and too low in 16. Against seven measured activation energies of eliminations from silanes, halodisilanes and germanes in the gas, r²SCAN+rVV10 with zero-point terms was off by 0.18 eV on average (8%), and missed our mark on the changes between like reactions (0.28 eV off, or about 100% of their mean size). On those molecules ωB97M-V (7%) and CCSD(T) (5%) met our marks. The highest step of one atom's removal didn't predict the measured activation energies of eight whole etches of Si and SiO₂, and missed our mark. Three of those, all by halogens or their atoms, had a stage for which no path to a stable product was found, and the other five were off by 0.8 eV on average (about 80%). These checks, and any counts of repeated searches, are from calculations in our DFT code, another code. The quickest 26 of 28 steps that were searched afresh in both codes had the same sort of outcome, though in one a search found only a part of the path. Their r²SCAN+rVV10 barriers and other energies differed by a mean 0.018 eV (under 2%), and by at most 0.05 eV but for two reaction energies (0.13 and 0.28 eV), whose searches probably found different products. The other 2 weren't compared. RPBE has no dispersion term, so can put a state that dispersion binds, as it does a large adsorbed molecule, far too high. The methods' agreement is therefore also counted without it. A value “on a cluster” is a hybrid's on the slab, corrected to the named method on a cluster that is cut from it, and so isn't independent of that hybrid's."}, {"for": ["Si₀.₅Ge₀.₅(100)-(2×1), with one Cl on each dimer atom; site 5; (*Ge)(*Si)GeCl₂; bond to *Si (a back bond)"], "about": "Plane-wave PAW DFT on slabs in VASP 6.6.1, with no zero-point terms. A learned potential proposed the structures, r²SCAN+rVV10 converged them, and any other method is a single point on those. Where 17 saddles from the same search were set against experiments, mostly for small molecules on silicon and metals, r²SCAN+rVV10's energy from the gas was off by 0.38 eV on average (70% of their mean size), and too low in 16. Against seven measured activation energies of eliminations from silanes, halodisilanes and germanes in the gas, r²SCAN+rVV10 with zero-point terms was off by 0.18 eV on average (8%), and missed our mark on the changes between like reactions (0.28 eV off, or about 100% of their mean size). On those molecules ωB97M-V (7%) and CCSD(T) (5%) met our marks. The highest step of one atom's removal didn't predict the measured activation energies of eight whole etches of Si and SiO₂, and missed our mark. Three of those, all by halogens or their atoms, had a stage for which no path to a stable product was found, and the other five were off by 0.8 eV on average (about 80%). These checks, and any counts of repeated searches, are from calculations in our DFT code, another code. The quickest 26 of 28 steps that were searched afresh in both codes had the same sort of outcome, though in one a search found only a part of the path. Their r²SCAN+rVV10 barriers and other energies differed by a mean 0.018 eV (under 2%), and by at most 0.05 eV but for two reaction energies (0.13 and 0.28 eV), whose searches probably found different products. The other 2 weren't compared. RPBE has no dispersion term, so can put a state that dispersion binds, as it does a large adsorbed molecule, far too high. The methods' agreement is therefore also counted without it."}], "members": [{"member": "Si₀.₅Ge₀.₅(100)-(2×1), with one Cl on each dimer atom; site 4; (*Ge)₂SiCl₂; bond to *Ge (a back bond)", "note": "Its own record lists a doubt. Its layer is crowded, and the value includes that strain or its relief.", "r²SCAN+rVV10": 0.51, "HSE06-D3(BJ)": 0.62, "rev-vdW-DF2": 0.42, "RPBE": 0.91, "ωB97M-V on a cluster": 0.83}, {"member": "Si₀.₅Ge₀.₅(100)-(2×1), with one Cl on each dimer atom; site 5; (*Ge)(*Si)GeCl₂; bond to *Ge (a back bond)", "note": "Its own record lists a doubt. Its layer is crowded, and the value includes that strain or its relief.", "r²SCAN+rVV10": 0.57, "HSE06-D3(BJ)": 0.7, "rev-vdW-DF2": 0.5, "RPBE": 1.21}, {"member": "Si₀.₅Ge₀.₅(100)-(2×1), with one Cl on each dimer atom; site 5; (*Ge)(*Si)GeCl₂; bond to *Si (a back bond)", "note": "No path was found. A search for the etchant's first reaction there has a record of its own. Its layer is crowded, and the value includes that strain or its relief."}, {"member": "Si₀.₅Ge₀.₅(100)-(2×1), with one Cl on each dimer atom; site 6; (*Si)₂SiCl₂; bond to *Si (a back bond)", "note": "Its own record lists a doubt. Its layer is crowded, and the value includes that strain or its relief.", "r²SCAN+rVV10": 0.97, "HSE06-D3(BJ)": 1.18, "rev-vdW-DF2": 0.85, "RPBE": 1.6, "ωB97M-V on a cluster": 1.5}], "agreement": {"margin": 0.03, "all methods but RPBE and ωB97M-V on a cluster": {"on_each_member's_sign": {"agree": 3, "disagree": 0}, "on_each_pair's_order": {"agree": 3, "disagree": 0}}, "all methods": {"on_each_member's_sign": {"agree": 3, "disagree": 0}, "on_each_pair's_order": {"agree": 3, "disagree": 0}}, "HSE06-D3(BJ) against r²SCAN+rVV10": {"on_each_member's_sign": {"agree": 3, "disagree": 0}, "on_each_pair's_order": {"agree": 3, "disagree": 0}, "mean_difference": 0.15, "mean_absolute_difference_as_percent_of_the_mean_size": 22.0, "mean_absolute_difference_in_changes_between_members_as_percent_of_their_mean_size": 21.7}, "rev-vdW-DF2 against r²SCAN+rVV10": {"on_each_member's_sign": {"agree": 3, "disagree": 0}, "on_each_pair's_order": {"agree": 3, "disagree": 0}, "mean_difference": -0.0933, "mean_absolute_difference_as_percent_of_the_mean_size": 13.7, "mean_absolute_difference_in_changes_between_members_as_percent_of_their_mean_size": 10.9}, "RPBE against r²SCAN+rVV10": {"on_each_member's_sign": {"agree": 3, "disagree": 0}, "on_each_pair's_order": {"agree": 3, "disagree": 0}, "mean_difference": 0.557, "mean_absolute_difference_as_percent_of_the_mean_size": 81.5, "mean_absolute_difference_in_changes_between_members_as_percent_of_their_mean_size": 52.2}, "ωB97M-V on a cluster against r²SCAN+rVV10": {"on_each_member's_sign": {"agree": 2, "disagree": 0}, "on_each_pair's_order": {"agree": 1, "disagree": 0}, "mean_difference": 0.425, "mean_absolute_difference_as_percent_of_the_mean_size": 57.4, "mean_absolute_difference_in_changes_between_members_as_percent_of_their_mean_size": 45.7}}}, {"quantity": "the largest rise on the whole way from the reactants to the products, any desorption included, in eV", "methods_and_checks": [{"for": ["Si₀.₅Ge₀.₅(100)-(2×1), with one Cl on each dimer atom; site 4; (*Ge)₂SiCl₂; bond to *Ge (a back bond)", "Si₀.₅Ge₀.₅(100)-(2×1), with one Cl on each dimer atom; site 5; (*Ge)(*Si)GeCl₂; bond to *Ge (a back bond)", "Si₀.₅Ge₀.₅(100)-(2×1), with one Cl on each dimer atom; site 6; (*Si)₂SiCl₂; bond to *Si (a back bond)"], "about": "Plane-wave PAW DFT on slabs in VASP 6.6.1, with no zero-point terms. A learned potential proposed the structures, r²SCAN+rVV10 converged them, and any other method is a single point on those. Where 17 saddles from the same search were set against experiments, mostly for small molecules on silicon and metals, r²SCAN+rVV10's energy from the gas was off by 0.38 eV on average (70% of their mean size), and too low in 16. Against seven measured activation energies of eliminations from silanes, halodisilanes and germanes in the gas, r²SCAN+rVV10 with zero-point terms was off by 0.18 eV on average (8%), and missed our mark on the changes between like reactions (0.28 eV off, or about 100% of their mean size). On those molecules ωB97M-V (7%) and CCSD(T) (5%) met our marks. The highest step of one atom's removal didn't predict the measured activation energies of eight whole etches of Si and SiO₂, and missed our mark. Three of those, all by halogens or their atoms, had a stage for which no path to a stable product was found, and the other five were off by 0.8 eV on average (about 80%). These checks, and any counts of repeated searches, are from calculations in our DFT code, another code. The quickest 26 of 28 steps that were searched afresh in both codes had the same sort of outcome, though in one a search found only a part of the path. Their r²SCAN+rVV10 barriers and other energies differed by a mean 0.018 eV (under 2%), and by at most 0.05 eV but for two reaction energies (0.13 and 0.28 eV), whose searches probably found different products. The other 2 weren't compared. RPBE has no dispersion term, so can put a state that dispersion binds, as it does a large adsorbed molecule, far too high. The methods' agreement is therefore also counted without it. A value “on a cluster” is a hybrid's on the slab, corrected to the named method on a cluster that is cut from it, and so isn't independent of that hybrid's."}, {"for": ["Si₀.₅Ge₀.₅(100)-(2×1), with one Cl on each dimer atom; site 5; (*Ge)(*Si)GeCl₂; bond to *Si (a back bond)"], "about": "Plane-wave PAW DFT on slabs in VASP 6.6.1, with no zero-point terms. A learned potential proposed the structures, r²SCAN+rVV10 converged them, and any other method is a single point on those. Where 17 saddles from the same search were set against experiments, mostly for small molecules on silicon and metals, r²SCAN+rVV10's energy from the gas was off by 0.38 eV on average (70% of their mean size), and too low in 16. Against seven measured activation energies of eliminations from silanes, halodisilanes and germanes in the gas, r²SCAN+rVV10 with zero-point terms was off by 0.18 eV on average (8%), and missed our mark on the changes between like reactions (0.28 eV off, or about 100% of their mean size). On those molecules ωB97M-V (7%) and CCSD(T) (5%) met our marks. The highest step of one atom's removal didn't predict the measured activation energies of eight whole etches of Si and SiO₂, and missed our mark. Three of those, all by halogens or their atoms, had a stage for which no path to a stable product was found, and the other five were off by 0.8 eV on average (about 80%). These checks, and any counts of repeated searches, are from calculations in our DFT code, another code. The quickest 26 of 28 steps that were searched afresh in both codes had the same sort of outcome, though in one a search found only a part of the path. Their r²SCAN+rVV10 barriers and other energies differed by a mean 0.018 eV (under 2%), and by at most 0.05 eV but for two reaction energies (0.13 and 0.28 eV), whose searches probably found different products. The other 2 weren't compared. RPBE has no dispersion term, so can put a state that dispersion binds, as it does a large adsorbed molecule, far too high. The methods' agreement is therefore also counted without it."}], "members": [{"member": "Si₀.₅Ge₀.₅(100)-(2×1), with one Cl on each dimer atom; site 4; (*Ge)₂SiCl₂; bond to *Ge (a back bond)", "note": "Its own record lists a doubt. Its layer is crowded, and the value includes that strain or its relief.", "r²SCAN+rVV10": 0.51, "HSE06-D3(BJ)": 0.62, "rev-vdW-DF2": 0.42, "RPBE": 1.13, "ωB97M-V on a cluster": 0.83}, {"member": "Si₀.₅Ge₀.₅(100)-(2×1), with one Cl on each dimer atom; site 5; (*Ge)(*Si)GeCl₂; bond to *Ge (a back bond)", "note": "Its own record lists a doubt. Its layer is crowded, and the value includes that strain or its relief.", "r²SCAN+rVV10": 0.57, "HSE06-D3(BJ)": 0.7, "rev-vdW-DF2": 0.5, "RPBE": 1.32}, {"member": "Si₀.₅Ge₀.₅(100)-(2×1), with one Cl on each dimer atom; site 5; (*Ge)(*Si)GeCl₂; bond to *Si (a back bond)", "note": "No path was found. A search for the etchant's first reaction there has a record of its own. Its layer is crowded, and the value includes that strain or its relief."}, {"member": "Si₀.₅Ge₀.₅(100)-(2×1), with one Cl on each dimer atom; site 6; (*Si)₂SiCl₂; bond to *Si (a back bond)", "note": "Its own record lists a doubt. Its layer is crowded, and the value includes that strain or its relief.", "r²SCAN+rVV10": 0.97, "HSE06-D3(BJ)": 1.18, "rev-vdW-DF2": 0.85, "RPBE": 1.69, "ωB97M-V on a cluster": 1.5}], "agreement": {"margin": 0.03, "all methods but RPBE and ωB97M-V on a cluster": {"on_each_member's_sign": {"agree": 3, "disagree": 0}, "on_each_pair's_order": {"agree": 3, "disagree": 0}}, "all methods": {"on_each_member's_sign": {"agree": 3, "disagree": 0}, "on_each_pair's_order": {"agree": 3, "disagree": 0}}, "HSE06-D3(BJ) against r²SCAN+rVV10": {"on_each_member's_sign": {"agree": 3, "disagree": 0}, "on_each_pair's_order": {"agree": 3, "disagree": 0}, "mean_difference": 0.15, "mean_absolute_difference_as_percent_of_the_mean_size": 22.0, "mean_absolute_difference_in_changes_between_members_as_percent_of_their_mean_size": 21.7}, "rev-vdW-DF2 against r²SCAN+rVV10": {"on_each_member's_sign": {"agree": 3, "disagree": 0}, "on_each_pair's_order": {"agree": 3, "disagree": 0}, "mean_difference": -0.0933, "mean_absolute_difference_as_percent_of_the_mean_size": 13.7, "mean_absolute_difference_in_changes_between_members_as_percent_of_their_mean_size": 10.9}, "RPBE against r²SCAN+rVV10": {"on_each_member's_sign": {"agree": 3, "disagree": 0}, "on_each_pair's_order": {"agree": 3, "disagree": 0}, "mean_difference": 0.697, "mean_absolute_difference_as_percent_of_the_mean_size": 102.0, "mean_absolute_difference_in_changes_between_members_as_percent_of_their_mean_size": 28.3}, "ωB97M-V on a cluster against r²SCAN+rVV10": {"on_each_member's_sign": {"agree": 2, "disagree": 0}, "on_each_pair's_order": {"agree": 1, "disagree": 0}, "mean_difference": 0.425, "mean_absolute_difference_as_percent_of_the_mean_size": 57.4, "mean_absolute_difference_in_changes_between_members_as_percent_of_their_mean_size": 45.7}}}, {"quantity": "the saddle's energy from the gas, in eV", "methods_and_checks": [{"for": ["Si₀.₅Ge₀.₅(100)-(2×1), with one Cl on each dimer atom; site 4; (*Ge)₂SiCl₂; bond to *Ge (a back bond)", "Si₀.₅Ge₀.₅(100)-(2×1), with one Cl on each dimer atom; site 5; (*Ge)(*Si)GeCl₂; bond to *Ge (a back bond)", "Si₀.₅Ge₀.₅(100)-(2×1), with one Cl on each dimer atom; site 6; (*Si)₂SiCl₂; bond to *Si (a back bond)"], "about": "Plane-wave PAW DFT on slabs in VASP 6.6.1, with no zero-point terms. A learned potential proposed the structures, r²SCAN+rVV10 converged them, and any other method is a single point on those. Where 17 saddles from the same search were set against experiments, mostly for small molecules on silicon and metals, r²SCAN+rVV10's energy from the gas was off by 0.38 eV on average (70% of their mean size), and too low in 16. Against seven measured activation energies of eliminations from silanes, halodisilanes and germanes in the gas, r²SCAN+rVV10 with zero-point terms was off by 0.18 eV on average (8%), and missed our mark on the changes between like reactions (0.28 eV off, or about 100% of their mean size). On those molecules ωB97M-V (7%) and CCSD(T) (5%) met our marks. The highest step of one atom's removal didn't predict the measured activation energies of eight whole etches of Si and SiO₂, and missed our mark. Three of those, all by halogens or their atoms, had a stage for which no path to a stable product was found, and the other five were off by 0.8 eV on average (about 80%). These checks, and any counts of repeated searches, are from calculations in our DFT code, another code. The quickest 26 of 28 steps that were searched afresh in both codes had the same sort of outcome, though in one a search found only a part of the path. Their r²SCAN+rVV10 barriers and other energies differed by a mean 0.018 eV (under 2%), and by at most 0.05 eV but for two reaction energies (0.13 and 0.28 eV), whose searches probably found different products. The other 2 weren't compared. RPBE has no dispersion term, so can put a state that dispersion binds, as it does a large adsorbed molecule, far too high. The methods' agreement is therefore also counted without it. A value “on a cluster” is a hybrid's on the slab, corrected to the named method on a cluster that is cut from it, and so isn't independent of that hybrid's."}, {"for": ["Si₀.₅Ge₀.₅(100)-(2×1), with one Cl on each dimer atom; site 5; (*Ge)(*Si)GeCl₂; bond to *Si (a back bond)"], "about": "Plane-wave PAW DFT on slabs in VASP 6.6.1, with no zero-point terms. A learned potential proposed the structures, r²SCAN+rVV10 converged them, and any other method is a single point on those. Where 17 saddles from the same search were set against experiments, mostly for small molecules on silicon and metals, r²SCAN+rVV10's energy from the gas was off by 0.38 eV on average (70% of their mean size), and too low in 16. Against seven measured activation energies of eliminations from silanes, halodisilanes and germanes in the gas, r²SCAN+rVV10 with zero-point terms was off by 0.18 eV on average (8%), and missed our mark on the changes between like reactions (0.28 eV off, or about 100% of their mean size). On those molecules ωB97M-V (7%) and CCSD(T) (5%) met our marks. The highest step of one atom's removal didn't predict the measured activation energies of eight whole etches of Si and SiO₂, and missed our mark. Three of those, all by halogens or their atoms, had a stage for which no path to a stable product was found, and the other five were off by 0.8 eV on average (about 80%). These checks, and any counts of repeated searches, are from calculations in our DFT code, another code. The quickest 26 of 28 steps that were searched afresh in both codes had the same sort of outcome, though in one a search found only a part of the path. Their r²SCAN+rVV10 barriers and other energies differed by a mean 0.018 eV (under 2%), and by at most 0.05 eV but for two reaction energies (0.13 and 0.28 eV), whose searches probably found different products. The other 2 weren't compared. RPBE has no dispersion term, so can put a state that dispersion binds, as it does a large adsorbed molecule, far too high. The methods' agreement is therefore also counted without it."}], "members": [{"member": "Si₀.₅Ge₀.₅(100)-(2×1), with one Cl on each dimer atom; site 4; (*Ge)₂SiCl₂; bond to *Ge (a back bond)", "note": "Its own record lists a doubt. Its layer is crowded, and the value includes that strain or its relief.", "r²SCAN+rVV10": 0.27, "HSE06-D3(BJ)": 0.38, "rev-vdW-DF2": 0.19, "RPBE": 1.13, "ωB97M-V on a cluster": 0.6}, {"member": "Si₀.₅Ge₀.₅(100)-(2×1), with one Cl on each dimer atom; site 5; (*Ge)(*Si)GeCl₂; bond to *Ge (a back bond)", "note": "Its own record lists a doubt. Its layer is crowded, and the value includes that strain or its relief.", "r²SCAN+rVV10": 0.34, "HSE06-D3(BJ)": 0.49, "rev-vdW-DF2": 0.28, "RPBE": 1.32, "ωB97M-V on a cluster": 0.73}, {"member": "Si₀.₅Ge₀.₅(100)-(2×1), with one Cl on each dimer atom; site 5; (*Ge)(*Si)GeCl₂; bond to *Si (a back bond)", "note": "No path was found. A search for the etchant's first reaction there has a record of its own. Its layer is crowded, and the value includes that strain or its relief."}, {"member": "Si₀.₅Ge₀.₅(100)-(2×1), with one Cl on each dimer atom; site 6; (*Si)₂SiCl₂; bond to *Si (a back bond)", "note": "Its own record lists a doubt. Its layer is crowded, and the value includes that strain or its relief.", "r²SCAN+rVV10": 0.76, "HSE06-D3(BJ)": 0.98, "rev-vdW-DF2": 0.65, "RPBE": 1.69, "ωB97M-V on a cluster": 1.31}], "agreement": {"margin": 0.03, "all methods but RPBE and ωB97M-V on a cluster": {"on_each_member's_sign": {"agree": 3, "disagree": 0}, "on_each_pair's_order": {"agree": 3, "disagree": 0}}, "all methods": {"on_each_member's_sign": {"agree": 3, "disagree": 0}, "on_each_pair's_order": {"agree": 3, "disagree": 0}}, "HSE06-D3(BJ) against r²SCAN+rVV10": {"on_each_member's_sign": {"agree": 3, "disagree": 0}, "on_each_pair's_order": {"agree": 3, "disagree": 0}, "mean_difference": 0.16, "mean_absolute_difference_as_percent_of_the_mean_size": 35.0, "mean_absolute_difference_in_changes_between_members_as_percent_of_their_mean_size": 22.4}, "rev-vdW-DF2 against r²SCAN+rVV10": {"on_each_member's_sign": {"agree": 3, "disagree": 0}, "on_each_pair's_order": {"agree": 3, "disagree": 0}, "mean_difference": -0.0833, "mean_absolute_difference_as_percent_of_the_mean_size": 18.2, "mean_absolute_difference_in_changes_between_members_as_percent_of_their_mean_size": 10.2}, "RPBE against r²SCAN+rVV10": {"on_each_member's_sign": {"agree": 3, "disagree": 0}, "on_each_pair's_order": {"agree": 3, "disagree": 0}, "mean_difference": 0.923, "mean_absolute_difference_as_percent_of_the_mean_size": 202.2, "mean_absolute_difference_in_changes_between_members_as_percent_of_their_mean_size": 24.5}, "ωB97M-V on a cluster against r²SCAN+rVV10": {"on_each_member's_sign": {"agree": 3, "disagree": 0}, "on_each_pair's_order": {"agree": 3, "disagree": 0}, "mean_difference": 0.423, "mean_absolute_difference_as_percent_of_the_mean_size": 92.7, "mean_absolute_difference_in_changes_between_members_as_percent_of_their_mean_size": 44.9}}}, {"quantity": "the adsorption energy, in eV", "methods_and_checks": ["Plane-wave PAW DFT on slabs in VASP 6.6.1, with no zero-point terms. A learned potential proposed the structures, r²SCAN+rVV10 converged them, and any other method is a single point on those. Where 17 saddles from the same search were set against experiments, mostly for small molecules on silicon and metals, r²SCAN+rVV10's energy from the gas was off by 0.38 eV on average (70% of their mean size), and too low in 16. Against seven measured activation energies of eliminations from silanes, halodisilanes and germanes in the gas, r²SCAN+rVV10 with zero-point terms was off by 0.18 eV on average (8%), and missed our mark on the changes between like reactions (0.28 eV off, or about 100% of their mean size). On those molecules ωB97M-V (7%) and CCSD(T) (5%) met our marks. The highest step of one atom's removal didn't predict the measured activation energies of eight whole etches of Si and SiO₂, and missed our mark. Three of those, all by halogens or their atoms, had a stage for which no path to a stable product was found, and the other five were off by 0.8 eV on average (about 80%). These checks, and any counts of repeated searches, are from calculations in our DFT code, another code. The quickest 26 of 28 steps that were searched afresh in both codes had the same sort of outcome, though in one a search found only a part of the path. Their r²SCAN+rVV10 barriers and other energies differed by a mean 0.018 eV (under 2%), and by at most 0.05 eV but for two reaction energies (0.13 and 0.28 eV), whose searches probably found different products. The other 2 weren't compared. RPBE has no dispersion term, so can put a state that dispersion binds, as it does a large adsorbed molecule, far too high. The methods' agreement is therefore also counted without it. A value “on a cluster” is a hybrid's on the slab, corrected to the named method on a cluster that is cut from it, and so isn't independent of that hybrid's."], "members": [{"member": "Si₀.₅Ge₀.₅(100)-(2×1), with one Cl on each dimer atom; site 4; (*Ge)₂SiCl₂; bond to *Ge (a back bond)", "note": "Its own record lists a doubt. Its layer is crowded, and the value includes that strain or its relief.", "r²SCAN+rVV10": -0.24, "HSE06-D3(BJ)": -0.24, "rev-vdW-DF2": -0.24, "RPBE": 0.22, "ωB97M-V on a cluster": -0.23}, {"member": "Si₀.₅Ge₀.₅(100)-(2×1), with one Cl on each dimer atom; site 5; (*Ge)(*Si)GeCl₂; bond to *Ge (a back bond)", "note": "Its own record lists a doubt. Its layer is crowded, and the value includes that strain or its relief.", "r²SCAN+rVV10": -0.22, "HSE06-D3(BJ)": -0.21, "rev-vdW-DF2": -0.22, "RPBE": 0.11}, {"member": "Si₀.₅Ge₀.₅(100)-(2×1), with one Cl on each dimer atom; site 6; (*Si)₂SiCl₂; bond to *Si (a back bond)", "note": "Its own record lists a doubt. Its layer is crowded, and the value includes that strain or its relief.", "r²SCAN+rVV10": -0.21, "HSE06-D3(BJ)": -0.21, "rev-vdW-DF2": -0.2, "RPBE": 0.09, "ωB97M-V on a cluster": -0.19}], "agreement": {"margin": 0.03, "all methods but RPBE and ωB97M-V on a cluster": {"on_each_member's_sign": {"agree": 3, "disagree": 0}, "on_each_pair's_order": {"agree": 0, "disagree": 0, "too_close_to_tell": 3}}, "all methods": {"on_each_member's_sign": {"agree": 0, "disagree": 3}, "on_each_pair's_order": {"agree": 0, "disagree": 1, "too_close_to_tell": 2}}, "HSE06-D3(BJ) against r²SCAN+rVV10": {"on_each_member's_sign": {"agree": 3, "disagree": 0}, "on_each_pair's_order": {"agree": 0, "disagree": 0, "too_close_to_tell": 3}, "mean_difference": 0.00333, "mean_absolute_difference_as_percent_of_the_mean_size": 1.5, "mean_absolute_difference_in_changes_between_members_as_percent_of_their_mean_size": null}, "rev-vdW-DF2 against r²SCAN+rVV10": {"on_each_member's_sign": {"agree": 3, "disagree": 0}, "on_each_pair's_order": {"agree": 0, "disagree": 0, "too_close_to_tell": 3}, "mean_difference": 0.00333, "mean_absolute_difference_as_percent_of_the_mean_size": 1.5, "mean_absolute_difference_in_changes_between_members_as_percent_of_their_mean_size": null}, "RPBE against r²SCAN+rVV10": {"on_each_member's_sign": {"agree": 0, "disagree": 3}, "on_each_pair's_order": {"agree": 0, "disagree": 0, "too_close_to_tell": 3}, "mean_difference": 0.363, "mean_absolute_difference_as_percent_of_the_mean_size": 162.7, "mean_absolute_difference_in_changes_between_members_as_percent_of_their_mean_size": null}, "ωB97M-V on a cluster against r²SCAN+rVV10": {"on_each_member's_sign": {"agree": 2, "disagree": 0}, "on_each_pair's_order": {"agree": 0, "disagree": 0, "too_close_to_tell": 1}, "mean_difference": 0.015, "mean_absolute_difference_as_percent_of_the_mean_size": 6.7, "mean_absolute_difference_in_changes_between_members_as_percent_of_their_mean_size": null}}}, {"quantity": "the reaction energy, in eV", "methods_and_checks": [{"for": ["Si₀.₅Ge₀.₅(100)-(2×1), with one Cl on each dimer atom; site 4; (*Ge)₂SiCl₂; bond to *Ge (a back bond)", "Si₀.₅Ge₀.₅(100)-(2×1), with one Cl on each dimer atom; site 5; (*Ge)(*Si)GeCl₂; bond to *Ge (a back bond)", "Si₀.₅Ge₀.₅(100)-(2×1), with one Cl on each dimer atom; site 6; (*Si)₂SiCl₂; bond to *Si (a back bond)"], "about": "Plane-wave PAW DFT on slabs in VASP 6.6.1, with no zero-point terms. A learned potential proposed the structures, r²SCAN+rVV10 converged them, and any other method is a single point on those. Where 17 saddles from the same search were set against experiments, mostly for small molecules on silicon and metals, r²SCAN+rVV10's energy from the gas was off by 0.38 eV on average (70% of their mean size), and too low in 16. Against seven measured activation energies of eliminations from silanes, halodisilanes and germanes in the gas, r²SCAN+rVV10 with zero-point terms was off by 0.18 eV on average (8%), and missed our mark on the changes between like reactions (0.28 eV off, or about 100% of their mean size). On those molecules ωB97M-V (7%) and CCSD(T) (5%) met our marks. The highest step of one atom's removal didn't predict the measured activation energies of eight whole etches of Si and SiO₂, and missed our mark. Three of those, all by halogens or their atoms, had a stage for which no path to a stable product was found, and the other five were off by 0.8 eV on average (about 80%). These checks, and any counts of repeated searches, are from calculations in our DFT code, another code. The quickest 26 of 28 steps that were searched afresh in both codes had the same sort of outcome, though in one a search found only a part of the path. Their r²SCAN+rVV10 barriers and other energies differed by a mean 0.018 eV (under 2%), and by at most 0.05 eV but for two reaction energies (0.13 and 0.28 eV), whose searches probably found different products. The other 2 weren't compared. RPBE has no dispersion term, so can put a state that dispersion binds, as it does a large adsorbed molecule, far too high. The methods' agreement is therefore also counted without it. A value “on a cluster” is a hybrid's on the slab, corrected to the named method on a cluster that is cut from it, and so isn't independent of that hybrid's."}, {"for": ["Si₀.₅Ge₀.₅(100)-(2×1), with one Cl on each dimer atom; site 5; (*Ge)(*Si)GeCl₂; bond to *Si (a back bond)"], "about": "Plane-wave PAW DFT on slabs in VASP 6.6.1, with no zero-point terms. A learned potential proposed the structures, r²SCAN+rVV10 converged them, and any other method is a single point on those. Where 17 saddles from the same search were set against experiments, mostly for small molecules on silicon and metals, r²SCAN+rVV10's energy from the gas was off by 0.38 eV on average (70% of their mean size), and too low in 16. Against seven measured activation energies of eliminations from silanes, halodisilanes and germanes in the gas, r²SCAN+rVV10 with zero-point terms was off by 0.18 eV on average (8%), and missed our mark on the changes between like reactions (0.28 eV off, or about 100% of their mean size). On those molecules ωB97M-V (7%) and CCSD(T) (5%) met our marks. The highest step of one atom's removal didn't predict the measured activation energies of eight whole etches of Si and SiO₂, and missed our mark. Three of those, all by halogens or their atoms, had a stage for which no path to a stable product was found, and the other five were off by 0.8 eV on average (about 80%). These checks, and any counts of repeated searches, are from calculations in our DFT code, another code. The quickest 26 of 28 steps that were searched afresh in both codes had the same sort of outcome, though in one a search found only a part of the path. Their r²SCAN+rVV10 barriers and other energies differed by a mean 0.018 eV (under 2%), and by at most 0.05 eV but for two reaction energies (0.13 and 0.28 eV), whose searches probably found different products. The other 2 weren't compared. RPBE has no dispersion term, so can put a state that dispersion binds, as it does a large adsorbed molecule, far too high. The methods' agreement is therefore also counted without it."}], "members": [{"member": "Si₀.₅Ge₀.₅(100)-(2×1), with one Cl on each dimer atom; site 4; (*Ge)₂SiCl₂; bond to *Ge (a back bond)", "note": "Its own record lists a doubt. Its layer is crowded, and the value includes that strain or its relief. It's to the lowest product found, which is at another bond or site than the path. The path's own is -2.32 eV in r²SCAN+rVV10.", "r²SCAN+rVV10": -2.63, "HSE06-D3(BJ)": -2.49, "rev-vdW-DF2": -2.44, "RPBE": -1.45}, {"member": "Si₀.₅Ge₀.₅(100)-(2×1), with one Cl on each dimer atom; site 5; (*Ge)(*Si)GeCl₂; bond to *Ge (a back bond)", "note": "Its own record lists a doubt. Its layer is crowded, and the value includes that strain or its relief.", "r²SCAN+rVV10": -1.93, "HSE06-D3(BJ)": -1.76, "rev-vdW-DF2": -1.68, "RPBE": -0.56, "ωB97M-V on a cluster": -1.87}, {"member": "Si₀.₅Ge₀.₅(100)-(2×1), with one Cl on each dimer atom; site 5; (*Ge)(*Si)GeCl₂; bond to *Si (a back bond)", "note": "Its own record lists a doubt. A search for the etchant's first reaction there has a record of its own. Its layer is crowded, and the value includes that strain or its relief.", "r²SCAN+rVV10": -2.53, "HSE06-D3(BJ)": -2.37, "rev-vdW-DF2": -2.32, "RPBE": -1.31}, {"member": "Si₀.₅Ge₀.₅(100)-(2×1), with one Cl on each dimer atom; site 6; (*Si)₂SiCl₂; bond to *Si (a back bond)", "note": "Its own record lists a doubt. Its layer is crowded, and the value includes that strain or its relief.", "r²SCAN+rVV10": -2.73, "HSE06-D3(BJ)": -2.6, "rev-vdW-DF2": -2.43, "RPBE": -1.3, "ωB97M-V on a cluster": -2.78}], "agreement": {"margin": 0.03, "all methods but RPBE and ωB97M-V on a cluster": {"on_each_member's_sign": {"agree": 4, "disagree": 0}, "on_each_pair's_order": {"agree": 5, "disagree": 0, "too_close_to_tell": 1}}, "all methods": {"on_each_member's_sign": {"agree": 4, "disagree": 0}, "on_each_pair's_order": {"agree": 4, "disagree": 1, "too_close_to_tell": 1}}, "HSE06-D3(BJ) against r²SCAN+rVV10": {"on_each_member's_sign": {"agree": 4, "disagree": 0}, "on_each_pair's_order": {"agree": 6, "disagree": 0}, "mean_difference": 0.15, "mean_absolute_difference_as_percent_of_the_mean_size": 6.1, "mean_absolute_difference_in_changes_between_members_as_percent_of_their_mean_size": 5.6}, "rev-vdW-DF2 against r²SCAN+rVV10": {"on_each_member's_sign": {"agree": 4, "disagree": 0}, "on_each_pair's_order": {"agree": 5, "disagree": 0, "too_close_to_tell": 1}, "mean_difference": 0.237, "mean_absolute_difference_as_percent_of_the_mean_size": 9.7, "mean_absolute_difference_in_changes_between_members_as_percent_of_their_mean_size": 14.8}, "RPBE against r²SCAN+rVV10": {"on_each_member's_sign": {"agree": 4, "disagree": 0}, "on_each_pair's_order": {"agree": 4, "disagree": 1, "too_close_to_tell": 1}, "mean_difference": 1.3, "mean_absolute_difference_as_percent_of_the_mean_size": 53.0, "mean_absolute_difference_in_changes_between_members_as_percent_of_their_mean_size": 36.0}, "ωB97M-V on a cluster against r²SCAN+rVV10": {"on_each_member's_sign": {"agree": 2, "disagree": 0}, "on_each_pair's_order": {"agree": 1, "disagree": 0}, "mean_difference": 0.005, "mean_absolute_difference_as_percent_of_the_mean_size": 2.4, "mean_absolute_difference_in_changes_between_members_as_percent_of_their_mean_size": 13.7}}}]}